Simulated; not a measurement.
{"formula": "Pd2PtBi6", "space_group": "P-31m", "property": "orbital make-up of the electronic states", "method": {"name": "r²SCAN+rVV10, with Löwdin's projections of the states", "program": "our DFT code", "known_error": "In our tests on 61 crystals, our DFT code and VASP agreed within 0.05 eV on a centre and 1 point on a share nine times in ten, but another choice of orbitals often changes a share by 10 to 60% of itself, and typically moves a centre by 0.1 eV, or by 0.3 for an early metal's d and 0.7 for a metal's p."}, "notes": ["Our DFT code projects the states on free atoms' orbitals, made orthogonal by Löwdin's method, and our own script averages over energy, so counts and shares are approximate.", "A shell's centre is the mean energy of the middle 80% of its filled states, over all its element's atoms, and its marks are the means around their 10% and 90% points. Its count includes its share of the bonds, so a formally empty shell has one too.", "Energies are from the Fermi level, and states are counted down to −12 eV, or −17 for Bi 6s and Bi 6p. A shell may have gaps between its marks, so its centre is a mean and needn't be a level. Weight in a distant band can pull a mark far out, and the centre too.", "Densities of states are of both spins, and are converged to about 5%, except beside narrow peaks and in dips. Those at the Fermi level are averaged over about 0.1 eV, so beside a steep edge they take in its tail.", "The rest of the states lies in shells that aren't named, such as most elements' outer s, or in no orbital, as between the atoms. Most metals' empty p shells aren't projected on, so their neighbours' counts and shares take in part of that weight.", "These states are calculated without spin–orbit coupling, which would split Bi 6p and Pt 5d."], "values": {"filled_shells": {"Pd 4d": {"electrons_per_atom": 9.3, "centre_eV": -3.53, "lower_mark_eV": -4.7, "upper_mark_eV": -2.2}, "Pt 5d": {"electrons_per_atom": 9.0, "centre_eV": -3.43, "lower_mark_eV": -4.8, "upper_mark_eV": -2.0}, "Bi 6s": {"electrons_per_atom": 1.8, "centre_eV": -10.94, "lower_mark_eV": -12.4, "upper_mark_eV": -5.9}, "Bi 6p": {"electrons_per_atom": 3.1, "centre_eV": -2.87, "lower_mark_eV": -5.9, "upper_mark_eV": -0.5}}, "states_at_the_fermi_level_per_eV_per_atom": 0.48, "mean_states_per_eV_per_atom_in_ranges_from_the_fermi_level": {"−1.5 to 0 eV": 0.56, "−0.3 to 0 eV": 0.52, "0 to 0.3 eV": 0.39, "0 to 1.5 eV": 0.39}, "shares_at_the_fermi_level_percent": {"Bi 6p": 73, "Pd 4d": 9, "Bi 6s": 6, "Pt 5d": 6, "the rest": 6}, "states_at_the_fermi_level_per_eV_per_atom_of_its_element": {"Pd 4d": 0.2, "Pt 5d": 0.25, "Bi 6s": 0.043, "Bi 6p": 0.53}}, "structure": {"cell": {"a": 7.055, "c": 5.555}, "sites": [["Pd", "2c", "1/3", "2/3", 0], ["Pt", "1b", 0, 0, 0.5], ["Bi", "6k", 0.3547, 0, 0.2756]], "relaxed_in": "r²SCAN+rVV10", "starting_structure": "a calculated one from the Alexandria database"}, "ground_state": {"method": "r²SCAN+rVV10", "program": "our DFT code", "energy_above_hull_meV_per_atom": 68, "magnetic_order": "none"}, "notes_on_the_results": {"notes": ["Within 1.5 eV of the Fermi level the density of states, per eV and atom and averaged over about 0.1 eV, is highest (0.75) at −1.40 eV. Within 1.5 eV of the Fermi level it is lowest (0.35) at +0.80 eV."]}, "run_times": {"this_property": ["Our DFT code, r²SCAN+rVV10 single point with density of states (9 atoms, 252 k-points, 1,452-point k-mesh for the density of states): 44 s on 16 vCPUs (Intel Xeon)."]}}